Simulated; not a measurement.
{"formula": "Ba1.286Sr0.714In2O5", "space_group": "Ima2", "property": "random alloy", "of": {"alloy": "(Ba1-xSrx)2In2O5", "x": 0.357}, "method": {"name": "r²SCAN on a special quasirandom cell of 126 atoms, at 0 K and without the entropy of mixing; the gap is HSE06's without spin–orbit coupling, self-consistent on one k-point, plus what a dense mesh adds in the end members, and with degenerate band edges averaged", "program": "The DFT code, and icet 4.0 for the arrangement", "known_error": "In our tests on 31 oxides and halides of Zn, Cd, Ga, In, Ge, Sn or Sb, HSE06's gap was nearly always narrower than the measured one, by 0.55 eV on average; in 15 alloys, mostly of tetrahedral semiconductors, its bowing was 0.2 eV off on average."}, "notes": ["The formation energy is relative to bcc Ba, fcc Sr (ferromagnetic in r²SCAN, unlike the real metal; the moments lower that metal by about 8 meV per Sr atom), tetragonal In and O₂ molecules.", "Coordinates of k are in the reciprocal axes of the conventional cell."], "caution": "Some of these results are doubtful; see the notes after them.", "structure": {"cell": {"a": 16.423, "b": 6.109, "c": 5.93}, "sites": [[{"Ba": 0.643, "Sr": 0.357}, "8c", 0.1081, 0.019, 0], ["In", "4a", 0, 0, 0.4926], ["In", "4b", 0.25, 0.5636, 0.0278], ["O", "4b", 0.25, 0.6277, 0.3754], ["O", "8c", 0.0103, 0.7455, 0.2462], ["O", "8c", 0.1376, 0.0619, 0.4651]], "relaxed_in": "r²SCAN", "starting_structure": "one between the relaxed Ba2In2O5 and Sr2In2O5, both begun in the structure of Ba2In2O5, which is a calculated one from the Materials Project"}, "values": {"band_gap_eV": 2.26, "band_gap_with_spin_orbit_eV": 2.26, "gap_type": null, "valence_top_at": "zone-boundary point k = (1, 0, 0)", "conduction_bottom_at": "Γ", "least_direct_gap_eV": 2.26, "bowing_at_this_x_eV": -0.12, "end_members_gaps_in_this_structure_eV": {"Ba2In2O5": 2.19, "Sr2In2O5": 2.3}, "mixing_energy_meV_per_atom": 2.7, "interaction_parameter_eV_per_shared_site": 0.054, "formation_energy_eV_per_atom": -2.329, "density_g_per_cm3": 6.13, "volume_Å3_per_atom": 16.53, "volume_above_vegards_law_percent": 0.1}, "ground_state": {"method": "r²SCAN", "program": "dft", "energy_above_hull_meV_per_atom": 26}, "notes_on_the_results": {"notes": ["The direct and indirect gaps are too close to tell which is the smaller.", "Among measured and predicted phases the hull is of SrIn2O4 (Pnma), Ba3In2O6 (I4/mmm) and Ba2SrIn2O6 (I4/mmm), and lies 23 meV per atom below the end members in this structure, from which the mixing energy is taken.", "The structure is the supercell's average, in Ba2In2O5's symmetry, and the atoms lie up to 0.19 Å from its sites. A learned potential took the relaxation's first steps, and DFT finished it."]}, "run_times": {"this_property": ["r²SCAN single point, 2 runs (18 atoms): 19 s (144 k-points) and 25 s (32 k-points, spin-polarised) on 4 vCPUs.", "r²SCAN relaxation (18 atoms, 32 k-points, 5 steps): 19 s on 4 vCPUs (AMD EPYC 9R45).", "r²SCAN single point with band energies, 2 runs (18 atoms, 32 k-points): 21 s (bands at 60 k-points) and 24 s (bands at 8 k-points) on 4 vCPUs.", "The learned potential PET-MAD, first guess at the structure, which DFT may not use (18 atoms): 13 s on 4 vCPUs (Intel Xeon).", "r²SCAN single point, 5 runs (18 atoms): from 14 s to 35 s (both of those: 32 k-points, spin-polarised) on 4 vCPUs, summing to 2.1 min.", "r²SCAN relaxation, 2 runs (18 atoms, 5 steps): 19 s (24 k-points) and 21 s (32 k-points) on 4 vCPUs (AMD EPYC).", "r²SCAN relaxation (126 atoms, 2×2×2 k-mesh, 4 steps): 1.8 min on 16 vCPUs (AMD EPYC).", "r²SCAN single point with band energies, 2 runs: 14 s (18 atoms, 32 k-points, bands at 60 k-points) and 26 s (126 atoms, 1 k-point, bands at 2 k-points) on 16 vCPUs (AMD EPYC).", "r²SCAN single point with band energies, 3 runs (18 atoms): from 10 s (7 k-points, bands at 2 k-points) to 13 s (32 k-points, bands at 8 k-points) on 4 vCPUs (AMD EPYC), summing to 33 s.", "The learned potential PET-MAD, relaxations of the shaken end members, with the choice of their supercell (126 atoms): 49 s on 4 vCPUs (Intel Xeon).", "HSE06 single point with band energies, 4 runs (18 atoms, bands at 2 k-points): from 16 s (7 k-points) to 44 s (64 k-points) on 16 vCPUs (AMD EPYC), summing to 1.9 min.", "icet and the learned potential PET-MAD, search for a special quasirandom structure, and its relaxation to start DFT from (126 atoms): 53 s on 4 vCPUs (Intel Xeon).", "r²SCAN+SOC single point with band energies, 2 runs (18 atoms, 7 k-points, bands at 2 k-points): 28 to 33 s each on 4 vCPUs (AMD EPYC).", "HSE06 single point with unfolded bands (126 atoms, 1 k-point, bands at 2 k-points): 24 min on 32 vCPUs (AMD EPYC).", "Together these used 14 vCPU-hours.", "Its runs, timed or not, include those on its pure end members."]}}